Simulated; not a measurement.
{"formula": "YCuS2", "space_group": "Pnma", "property": "point defect", "of": {"defect": "interstitial Y"}, "method": {"name": "HSE06 supercell at one k-point, with the atoms held where r²SCAN left them after a search in PBEsol, and corrected for its size", "program": "VASP 6.6.1, with our DFT code for the band gap and the permittivities, and pydefect 0.10.1 for the correction", "known_error": "This sort of defect wasn't checked systematically, but donors' levels deeper than 0.1 eV were 0.3 eV from measured ones on average, and anion vacancies' 0.5 eV."}, "notes": ["Charges from +3 to −3 were calculated, in a supercell of 64 atoms whose images lie 10.1 Å apart. There, at one mean-value k-point, away from Γ, VASP relaxed 23 defect structures with PBEsol, and then, with r²SCAN, the best at each charge that the defect held. A relaxation stops, often at its first step in the second functional, once it is predicted to gain under 4 meV more in the first or 8 meV in the second, and that gain is counted. One that runs out of steps may have up to 50 meV left. The size correction (after Kumagai and Oba) uses a static permittivity of 13.3 to 16.0 by axis.", "Each charge's spin was chosen in PBEsol, at a k-point that splits degenerate levels, so a higher one may be the true one. Only its likeliest places were calculated, so a lower one may have been missed. Only the nearest neighbours are listed, so longer bonds may be left out.", "The remaining notes are on the crystal's structure and ground state.", "r²SCAN puts Cu's and Ag's filled d levels too high, so such a compound's gap is typically 0.6 to 1.1 eV too narrow, and can close."], "caution": "Some of these results are doubtful; see the notes after them.", "values": {"host_band_gap_eV": 2.67, "stable_charges": [3, 2, 1, 0], "transition_levels": [{"charges": "+3/+2", "above_valence_band_eV": 1.54, "below_conduction_band_eV": 1.13}, {"charges": "+2/+1", "above_valence_band_eV": 2.05, "below_conduction_band_eV": 0.62}, {"charges": "+1/0", "above_valence_band_eV": null, "below_conduction_band_eV": null}]}, "structure": {"cell": {"a": 13.454, "b": 3.946, "c": 6.245}, "sites": [["Y", "4c", 0.1345, 0.25, 0.0023], ["Cu", "4c", 0.4565, 0.25, 0.1218], ["S", "4c", 0.2979, 0.25, 0.2562], ["S", "4c", 0.4612, 0.25, 0.7461]], "relaxed_in": "r²SCAN", "starting_structure": "a measured one from the Crystallography Open Database"}, "ground_state": {"method": "r²SCAN", "program": "our DFT code", "energy_above_hull_meV_per_atom": 0, "magnetic_order": "none"}, "notes_on_the_results": {"notes": ["VASP then ran HSE06 on five of the defect's structures and on the perfect cell, with the atoms held. Those are the states that were stable in r²SCAN or might become so, and the hybrid hasn't tested any other charge. The valence-band top is the perfect cell's highest level, moved by r²SCAN's step from its k-point to the true top, and the gap of 2.7 eV is HSE06's by our DFT code.", "A carrier that is widely spread in r²SCAN isn't shown to be localised in the hybrid. In so small a cell its exchange with itself and the size correction then make its level too deep, so that isn't settled.", "As the Fermi level rises through the gap, the defect's charge goes from +3 to +2, then +1, then 0. (+3/+2) lies 1.54 eV above the valence-band top and 1.13 eV below the conduction-band bottom. (+2/+1) lies 2.05 eV above the valence-band top and 0.62 eV below the conduction-band bottom. (+1/0) isn't settled, and came out 2.37 eV above the valence-band top and 0.29 eV below the conduction-band bottom. No negative state was found to be stable in the gap (though the crossing (0/−1) lies only 0.07 eV inside the conduction band).", "Counting from the valence-band top, the study from r²SCAN's energies, in the same gap, has (+3/+2) at 1.61 eV; (+2/+1) at 2.06 eV; (+1/0) at 2.53 eV.", "At a charge of +3, it has 6 S at 2.64 to 2.85 Å and 3 Cu at 2.98 to 3.03 Å, and 2 Cu atoms have moved 1.0 to 1.2 Å off their sites. At a charge of +2, with one unpaired electron and 41% of the atoms' spin on one Y, it has 6 S at 2.66 to 2.87 Å and 3 Cu at 2.98 to 3.03 Å, and 2 Cu atoms have moved 0.9 to 1.1 Å off their sites. At a charge of +1, it has 6 S at 2.67 to 2.89 Å and 3 Cu at 2.95 to 3.03 Å, and 2 Cu atoms have moved 0.9 to 1.0 Å off their sites. At a charge of 0, with one unpaired electron and 49% of the atoms' spin on four Y, it has 6 S at 2.71 to 2.81 Å, 3 Cu at 2.89 to 2.97 Å and 2 Y at 3.23 to 3.28 Å, and 2 Cu atoms have moved 1.0 Å off their sites.", "HSE06 often makes so wide a gap too narrow, by a few tenths of an eV or, in the widest, by over 2 eV, so levels may lie further from one edge or both than is given, and one just inside the true gap may be missed.", "Another form of this crystal is 1 meV per atom lower, so this one may be unstable to a distortion that this supercell can't hold."]}, "run_times": {"this_property": ["Our DFT code, r²SCAN single point (16 atoms, 30 k-points): 10 s on 4 vCPUs (AMD EPYC).", "Our DFT code, HSE06 single point with band energies (16 atoms, 30 k-points, bands at 4 k-points): 1.8 min on 16 vCPUs (AMD EPYC).", "Our DFT code, r²SCAN single point with band energies (16 atoms, 64 k-points, bands at 4 k-points): 16 s on 4 vCPUs (AMD EPYC).", "Our DFT code, r²SCAN DFPT Γ-point phonons, permittivity and Born charges with their ground state (16 atoms, 48 k-points, further k-points of its own for the field's response): 88 s on 16 vCPUs (AMD EPYC).", "pydefect, finite-size charge corrections, 29 runs: 2 to 3 s each on 4 vCPUs, summing to 75 s.", "Its runs, timed or not, include those on the perfect crystal, and the semilocal search for the defect's structures."]}}